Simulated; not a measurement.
{"formula": "Ra2BeSb2", "space_group": "Ibam", "property": "electric field gradients and quadrupole couplings", "method": {"name": "r²SCAN+rVV10", "program": "dft", "known_error": "In our tests on 74 crystals, 83 quadrupole couplings of various elements lay typically 10% from the measured ones, and within 25% four times in five, though small ones can be far off."}, "notes": ["The gradients are for atoms at rest. Vzz is the tensor's principal value of largest size. A coupling is the size of eQVzz/h, for the isotope's tabulated quadrupole moment Q (Stone, IAEA, INDC(NDS)-0833, 2021).", "Spin–orbit coupling is left out, which can move the gradients at and beside Sb. In our tests it moved some heavy elements' by next to nothing, and Bi's in Bi₂Se₃ by over half.", "We haven't compared a gradient at Ra with measurement, so the known error doesn't cover it.", "The remaining notes are on the crystal's structure and ground state.", "Nearly all the compounds of Ra from which the hull is built are copies of like elements' compounds, so a missing competing phase is likelier than usual.", "Without spin–orbit coupling, a narrow gap in r²SCAN+rVV10 of a compound of Sb, Te, Hg or Tl can be too wide as well as too narrow.", "With spin–orbit coupling a gap in r²SCAN+rVV10 is usually too narrow, so it needn't be nearer the real one than the gap without."], "caution": "Some of these results are doubtful; see the notes after them.", "structure": {"cell": {"a": 7.304, "b": 14.356, "c": 6.887}, "sites": [["Ra", "8j", 0.1975, 0.3617, 0], ["Be", "4a", 0, 0, 0.25], ["Sb", "8j", 0.1859, 0.1015, 0]], "relaxed_in": "r²SCAN+rVV10", "starting_structure": "a guess, made by putting other elements into another crystal's structure, with its cell estimated from like compounds, by learned potentials and a fit to DFT's volumes"}, "values": {"sites": {"Ra": {"Vzz_1e21_V_per_m2": -10.4, "asymmetry": 0.91}, "Be": {"Vzz_1e21_V_per_m2": 0.026, "asymmetry": 0.34, "isotope": "9Be", "quadrupole_coupling_size_MHz": 0.034, "highest_NQR_line_MHz": 0.017}, "Sb": {"Vzz_1e21_V_per_m2": -10.4, "asymmetry": 0.2, "Vzz_axis": "at 89° to its shortest bond (to Be)", "isotope": "121Sb", "quadrupole_coupling_size_MHz": 136, "highest_NQR_line_MHz": 40.5}}}, "ground_state": {"method": "r²SCAN+rVV10", "program": "dft", "energy_above_hull_meV_per_atom": 36, "magnetic_order": "none"}, "notes_on_the_results": {"notes": ["By Löwdin's projections, Sb's p orbital along the axis of Vzz holds 1.36 electrons, and the two across it 1.19 each on average. These counts move charge from anions to cations, so they compare only between sites with like neighbours, and to about 0.03 electron. In our tests an imbalance of under 0.2 electron followed the gradient poorly.", "Where the asymmetry is near 1, Vzz's sign and axis say little."]}, "run_times": {"this_property": ["r²SCAN+rVV10 single point with electric field gradients (10 atoms, 120 k-points): 37 s on 4 vCPUs (Intel Xeon).", "r²SCAN+rVV10 single point (10 atoms, 120 k-points): 53 s on 4 vCPUs (Intel Xeon).", "Together these used 6.0 vCPU-minutes."]}}